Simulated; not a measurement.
{"fragment": "SiBr2", "formula": "SiBr2", "face": "TiSi(210)", "about": "Part of a network of reactions for the thermal atomic layer deposition of TiSi on itself. The slab was cut from the crystal at rev-vdW-DF2's lattice (a = 6.520, b = 3.632, c = 4.994 Å), and is 8.2 Å thick, with its lowest 56% of atoms held and Si outermost. In rev-vdW-DF2 it had the lowest surface energy of 38 endings of 9 low-index faces that aren't polar, each in its smallest cell, at chemical potentials midway between those of the film's equilibria with its two neighbouring solids. In rev-vdW-DF2's tests of this slab with Cl, CO and an adatom, a finer k-mesh than the energies' moved an energy of adsorption by up to 0.005 eV (0.3%), a wider cell (where the site was the same) by 0.006 eV (0.4%), and more held layers by 0.03 eV (1.6%), where the percentages are of those energies' mean size.", "method": "Plane-wave PAW DFT. rev-vdW-DF2 made the structures and vibrations, from starts that learned potentials proposed, and r²SCAN+rVV10, optB88-vdW and RPBE are single points on those structures. optB88-vdW is close kin to rev-vdW-DF2, so their agreement shows little, and RPBE has no dispersion, so it binds large fragments too weakly. A star marks what is adsorbed. Each fragment is alone in its cell on a clean face, where a film that grows is crowded and rough. Energies are electronic, with no zero-point energy unless they say so. The slab is Ti32Si32, with its lowest 36 atoms held, in a cell of 0.97 nm² by 25 Å, with a dipole correction. Its k-mesh is 2×2 shifted for structures and 3×3 shifted for energies, which are extrapolated from a Gaussian smearing of 0.2 eV. Each energy had a search for lower electronic states. rev-vdW-DF2's also tested for a magnet, and the other methods have spin only where it found one. Free molecules and solids were relaxed in rev-vdW-DF2 too, in cells and meshes of their own, and each method has one cutoff for them and the slab. Atoms count as bonded within 1.22 times the sum of their covalent radii plus 0.1 Å, and hollows of different stacking aren't told apart. Wavenumbers are with the slab held still, so by the reduced mass the stretch of a bond to one of its atoms is too low, by up to about half where that atom is much the lighter.", "search": "The learned potential PET-MAD relaxed 112 starts, which were made by docking it at random sites. It then tried 64 changes to the lowest. Another learned potential relaxed 144 more starts. DFT relaxed 5 of the proposed structures.", "known_errors": ["Against 9 binding energies of H, O and small molecules on Ru, Rh and Ir, derived from measurements, the mean absolute error was 0.33 eV (29% of the mean size) in rev-vdW-DF2, 0.49 (43%) in r²SCAN+rVV10, 0.33 (29%) in optB88-vdW and 0.29 (25%) in RPBE. In rev-vdW-DF2, all of them were too strong. RPBE's error is mostly that of NH₃ and two alkanes, which it binds too weakly or not at all. In rev-vdW-DF2, 7 differences between them of over 0.2 eV (0.61 on average) were 25% off, and 100% had the right sign. So rev-vdW-DF2 missed our pass mark (0.2 eV and 25%, with differences under 50% off and 85% right in sign). Trends between faces are barely tested. No measured case had a halogen, a precursor or a large ligand, or was on Mo or a compound.", "A random 75 early fragments were searched again, about three times as hard and from another seed. In rev-vdW-DF2 that found a state over 0.1 eV lower (3% of a mean formation energy) in 6 of them, by at most 0.8 eV. The larger ones among them had had about 50 to 65 starts on PET-MAD, where later ones have 112."], "first_starts_that_became_something_else_on_PET-MAD": {"SiBr* + Br*": 16, "2 Br* + Si*": 8}, "adsorption_energy_eV": {"reaction": "SiBr2(g) → SiBr2*", "rev-vdW-DF2": -2.7, "r²SCAN+rVV10": -2.84, "optB88-vdW": -2.65, "RPBE": -1.63, "range": "1.21 eV, 49% of their mean size (0.19 eV without RPBE)", "signs": "agree"}, "formation_energy_eV": {"reaction": "2 HBr(g) + SiH4(g) → SiBr2* + 3 H2(g)", "rev-vdW-DF2": -2.92, "r²SCAN+rVV10": -2.78, "optB88-vdW": -2.92, "RPBE": -1.76, "range": "1.16 eV, 45% of their mean size (0.14 eV without RPBE)", "signs": "agree"}, "desorption": {"about": "Whole, by detailed balance with an ideal gas, assuming that every collision sticks with no barrier, on 15 sites a nm². It may react sooner. The adsorbate's atoms vibrate harmonically on a rigid slab, with imaginary modes and those under 50 cm⁻¹ raised to that, which understates the entropy of what is loosely bound.", "°C": [200, 300, 400], "rev-vdW-DF2_zero_point_change_on_adsorbing_eV": 0.02, "free_energy_of_adsorption_at_10_Pa_eV": {"rev-vdW-DF2": [-1.38, -1.12, -0.86], "r²SCAN+rVV10": [-1.51, -1.25, -0.99], "optB88-vdW": [-1.32, -1.06, -0.8], "RPBE": [-0.31, -0.05, 0.21]}, "log10_rate_constant_per_s": {"rev-vdW-DF2": [-10.9, -6.1, -2.7], "r²SCAN+rVV10": [-12.3, -7.3, -3.7], "optB88-vdW": [-10.3, -5.6, -2.3], "RPBE": [0.5, 3.3, 5.3], "range": [12.8, 10.6, 9.0], "range_without_RPBE": [2.0, 1.7, 1.4]}}, "in_rev-vdW-DF2": {"bonded": "Br to 1 Ti (×2); Si to 1 Si and 1 Ti", "bonds_to_the_slab_Å": {"Br1–Ti(s)": [2.69], "Si2–Ti(s)": [2.44], "Si2–Si(s)": [2.82], "Br3–Ti(s)": [2.71]}, "own_bonds_Å": {"Br1–Si2": 2.42, "Si2–Br3": 2.44}, "bader_charge_e": -0.63, "bader_charges_e": {"Br1": -0.58, "Si2": 0.52, "Br3": -0.57}, "work_function_eV": {"clean": 4.59, "with_it": 4.66}, "d_band_centre_of_the_bonded_atoms_when_clean_eV": 1.03, "largest_move_of_a_slab_atom_Å": 0.17, "wavenumbers_cm-1": "41 59 77 87 110 118 151 232 329", "poses_and_their_eV_above_it_on_the_structures_mesh": [["Br to 1 Ti (×2); Si to 1 Si and 1 Ti", 0.0], ["Br to 1 Ti (×2); Si to 1 Si and 1 Ti", 0.18], ["Br to 1 Ti; Si to 1 Si and 2 Ti", 0.25], ["Br to 1 Ti; Si to 1 Si and 1 Ti", 0.46], ["Br to 1 Ti (×2); Si to 2 Si and 2 Ti", 0.55]], "structure_Å": "Br1 0.00 0.00 2.35; Si2 2.03 -0.97 1.45; Br3 1.88 -3.22 2.39; Ti(s) -0.07 0.71 -0.24; Si(s) 0.48 -1.71 -0.78; Ti(s) 2.82 -0.54 -0.82; Ti(s) 2.19 -3.68 -0.26"}, "run_times": ["a search for a fragment's poses with the learned potential PET-MAD (67 atoms): 271 s on 16 vCPUs (AMD EPYC).", "relaxations with a learned potential, and not DFT (67 atoms): 14 s on one shared H100.", "rev-vdW-DF2 relaxation of a slab, 6 runs (64 to 67 atoms): 37 to 141 s each on 16 vCPUs (AMD EPYC, Intel Xeon).", "rev-vdW-DF2 single point on a slab, with a search for lower electronic states, 3 runs (64 to 67 atoms): 60 to 227 s each on 16 vCPUs (AMD EPYC, Intel Xeon).", "r²SCAN+rVV10 single point on a slab, with a search for lower electronic states, 2 runs (64 to 67 atoms): 263 to 346 s each on 16 vCPUs (Intel Xeon).", "optB88-vdW single point on a slab, with a search for lower electronic states, 2 runs (64 to 67 atoms): 29 to 72 s each on 16 vCPUs (AMD EPYC, Intel Xeon).", "RPBE single point on a slab, with a search for lower electronic states, 2 runs (64 to 67 atoms): 17 to 32 s each on 16 vCPUs (AMD EPYC, Intel Xeon).", "rev-vdW-DF2 force constants of an adsorbate by finite differences in the DFT code (67 atoms): 197 s on 16 vCPUs (Intel Xeon)."]}